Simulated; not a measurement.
{"subject": "A step of wet etching: the Si–O bond of Si(OH)₂–O in the ring Si(OH)₂O(SiH₂O)₄, attacked in water by OH⁻ with N(CH₃)₄⁺, with 3 further water molecules", "context": "The cluster is a free molecule that stands for one site of SiO₂, with no lattice to hold it. The etchant is met in concentrated TMAH. Clusters and etchants are crossed systematically, so this needn't be a workable etch, and one step's rate isn't a film's etch rate.", "cluster_smiles": "O[Si:1]1(O)O[SiH2]O[SiH2]O[SiH2]O[SiH2][O:2]1", "etchant_smiles": "[OH-:3].C[N+](C)(C)C", "numbered_atoms": "1 is the centre, 2 leaves it, and 3 or an atom like it attacks. Protons on N, O, S and halogens are free to move, so the names are of the starting forms.", "total_charge": 0, "method": {"search": "A learned potential (OrbMol-v2), with a correction for the solvent that we fitted to DFT, searched at random for the complexes, intermediates and saddles, with protons passing directly or by way of the other molecules. It kept only paths on which the named etchant breaks the named bond, though a water may bind the centre too, and which leave the cluster's other bonds whole. So an attack by another of the molecules, on another bond or on a capping group may be faster. Most of that search ran on a quicker network that we taught to copy the potential, which then refined the lowest. All structures are closed shells, so no path by way of radicals, or of the solid's own electrons and holes, was searched.", "structures_and_vibrations": "B3LYP-D4 in PySCF, in a C-PCM continuum of water with SMD's radii (but at least 2 Å for metals), then converged the lowest candidates, followed each saddle downhill to both its ends by relaxations in short steps, and gave the vibrations, by differences of its forces. Its basis is def2-SVP on H to F, and def2-TZVP on heavier atoms without the main groups' f functions, with diffuse functions on N, chalcogens and halogens. Every structure, vibration and energy here is from DFT or beyond. ", "energies": "Final energies are single points by PySCF, in the def2-TZVPD basis with density fitting, in SMD's continuum of water at 25 °C, with SMD18's radii for Br and I and at least 2 Å for each metal. Elements past Kr have def2's scalar-relativistic core potentials, and there is no other relativity, no spin–orbit coupling and no counterpoise correction. The second continuum is C-PCM, with 1.2 times the van der Waals radii (1.32 Å for H, and at least 2.4 Å for metals) and no surface tensions. The values in a vacuum are on the same structures. There most ions with two or more negative charges don't bind their last electrons, which only the basis holds in. CCSD(T) is a composite estimate of its basis limit in a vacuum, with ωB97M-V's solvation energy added: Hartree–Fock in quadruple zeta, MP2's correlation extrapolated from triple and quadruple zeta (both by PySCF), and Psi4's DLPNO-CCSD(T) less its local MP2 in triple zeta, with its normal cut-offs, but for a tight one on pairs and looser ones on triples. The bases are jun-cc-pV(n+d)Z for H, B to F and Al to Cl, cc-pwCVnZ for the d block, and aug-cc-pwCVnZ less its highest diffuse shell for the heavier p block, with core potentials from Cu on. The d block's outer cores and the heavier p block's d shells are correlated, and other cores are frozen. On 14 small reactions of ours, the local approximation was 0.014 eV (0.6% of their mean size) from canonical CCSD(T) on average, and at most 0.04 eV (3%), and bound every complex a little too weakly.", "charges_and_bond_orders": "Charges, Wiberg's bond orders (both in intrinsic atomic orbitals) and frontier levels are ωB97M-V's in SMD. Atoms are numbered by their lines in that point's own structure, and angles are in degrees.", "free_energies": "A free energy adds to each method's energy the zero-point and thermal terms of a rigid rotor and harmonic oscillator, with Grimme's free-rotor entropy for soft modes, at 1 mol/L. Each state is the lowest arrangement that was found for it, with no symmetry number or entropy of conformers, so values are for one bond. Changes of conformer and of hydrogen bonds, the moves of protons away from an intermediate's centre or within the reactants' and products' complexes, and a metal's uptake of water are all taken to be fast.", "barriers_and_rates": "The barrier is the largest rise in free energy along the path, from the separate reactants, their complex, or any intermediate that is reached before that rise's top. B3LYP-D4, with estimated thermal terms, judges which minima off the path are so reached. But where such a minimum seemed deep enough to raise the barrier, and its way in lay within about 30 kJ/mol of that top, ωB97M-V at 25 °C settles it for all methods. Every method's barrier is along the path that is lowest by ωB97M-V, which needn't be its own lowest. Rates are Eyring's, with no tunnelling or recrossing. The continuum is that of pure water at 25 °C at every temperature, which is a rough stand-in for a hot or concentrated bath, and its own entropy is counted in the energy. Bringing molecules together costs a gas's entropy here, so a barrier from the separate reactants probably grows too fast with temperature, by roughly 15 kJ/mol in 100 K, and these rates give no reliable activation energy."}, "known_errors": "These calculations missed their check against measurements, in every method. On 31 measured rates of molecules in water, ωB97M-V's barriers are 13 kJ/mol (17%) off on average, which is over a hundredfold in rate. It orders 49 of 53 clearly different pairs of molecules' rates rightly, but its differences are about as far off as the measured ones are large. Against 19 etch rates of Si, Ge and their compounds, each taken as one site's barrier, it's 27 kJ/mol (30%) off, and orders only 16 of 21 clear pairs rightly, so it doesn't predict selectivities. Its 22 activation energies are 30 kJ/mol (51%) too low on average. No molecule tested an oxidation, fluoride's attack on Si, or any bond of Si or Ge but Si–O, and nothing tested HfO₂, ZrO₂, a low-k film or any III–V compound but AlN. For Si–O bonds, ωB97M-V's barriers are 13 kJ/mol (19%) too high on average for four methylsiloxanes with H₃O⁺ and OH⁻, but 30 (30%) too low against six etch rates of silica. Water's own path also runs in such a bath, so a barrier above water's doesn't mean that this etchant slows the step. In our own tests, three new searches in place of the one, with an earlier and less thorough way of following them up, moved 102 barriers by 4 kJ/mol (6%) on average, 13 of them by over 10, and by at most 26. Converging and vibrating the structures again in a triple-zeta basis on every atom moved 21 smaller cases' barriers by 1.2 kJ/mol (1.4%) on average, and by at most 4. The forces leave out the grid's response. Adding it, on a finer grid, moved 34 structures' free energies by 0.3 kJ/mol on average (0.4% of a typical barrier), and by at most 3.", "separate_reactants": {"about": "The zero of every level is the cluster alone at 1 mol/L, and the etchant together with its waters at 1 mol/L, each in the continuum. That leaves out the coming together of C₄H₁₂N⁺ and OH⁻ from a dilute bath, whose free energy is +6 kJ/mol by ωB97M-V at 1 mol/L, from three waters round each.", "cluster": {"centre": "Si2", "centre's_charge": 1.96, "centre's_neighbours": [{"atoms": "Si2–O12", "group": "O(Si), which leaves", "length_ang": 1.628, "bond_order": 0.71, "charge": -1.02, "hydrogen_bonds_accepted": 0}, {"atoms": "Si2–O1", "group": "OH", "length_ang": 1.634, "bond_order": 0.75, "charge": -0.91, "hydrogen_bonds_accepted": 0, "angle_from_the_leaving_atom": 110}, {"atoms": "Si2–O3", "group": "OH", "length_ang": 1.625, "bond_order": 0.77, "charge": -0.91, "hydrogen_bonds_accepted": 0, "angle_from_the_leaving_atom": 111}, {"atoms": "Si2–O4", "group": "O(Si)", "length_ang": 1.622, "bond_order": 0.71, "charge": -1.02, "hydrogen_bonds_accepted": 0, "angle_from_the_leaving_atom": 109}], "highest_filled_eV": -10.848, "lowest_empty_eV": 0.76}, "etchant_with_its_waters": {"molecules": "C₄H₁₂N⁺ + OH⁻ + 3 H₂O", "highest_filled_eV": -9.823}}, "mechanism": "associative: the centre takes a new group, and the bond breaks afterwards", "lowest_path_found": [{"point": "the reactants' complex", "molecules": "Si₅H₉O₇⁻ + C₄H₁₂N⁺ + 4 H₂O", "free_energy_at_25_C_kJ_per_mol": {"ωB97M-V": -36.4, "PBE0-D3(BJ)": -36.3, "r²SCAN-D4": -37.6, "LC-ωPBE-D3(BJ)": -35.5, "ωB97M-V in C-PCM": -35.9}, "energy_without_thermal_terms_by_ωB97M-V_kJ_per_mol": -108.3, "centre": "Si2", "centre's_charge": 1.87, "centre's_neighbours": [{"atoms": "Si2–O12", "group": "O(Si), which leaves", "length_ang": 1.654, "bond_order": 0.65, "charge": -1.02, "hydrogen_bonds_accepted": 0}, {"atoms": "Si2–O1", "group": "OH", "length_ang": 1.64, "bond_order": 0.75, "charge": -0.94, "hydrogen_bonds_accepted": 0, "angle_from_the_leaving_atom": 107}, {"atoms": "Si2–O3", "group": "O", "length_ang": 1.584, "bond_order": 0.94, "charge": -1.03, "hydrogen_bonds_accepted": 3, "angle_from_the_leaving_atom": 111}, {"atoms": "Si2–O4", "group": "O(Si)", "length_ang": 1.653, "bond_order": 0.67, "charge": -1.01, "hydrogen_bonds_accepted": 0, "angle_from_the_leaving_atom": 105}]}, {"point": "saddle 1", "what": "Between the two ends of its descents, Si2–O13 forms and H22 moves from O13 to O1.", "unstable_mode_per_cm": "167i", "that_mode_mostly_changes": ["Si2–O13"], "free_energy_at_25_C_kJ_per_mol": {"ωB97M-V": 28.3, "PBE0-D3(BJ)": 34.5, "r²SCAN-D4": 26.2, "LC-ωPBE-D3(BJ)": 35.0, "ωB97M-V in C-PCM": 15.9}, "energy_without_thermal_terms_by_ωB97M-V_kJ_per_mol": -53.8, "centre": "Si2", "centre's_charge": 1.89, "centre's_neighbours": [{"atoms": "Si2–O12", "group": "O(Si), which leaves", "length_ang": 1.673, "bond_order": 0.63, "charge": -1.02, "hydrogen_bonds_accepted": 0}, {"atoms": "Si2–O1", "group": "OH", "length_ang": 1.649, "bond_order": 0.75, "charge": -0.91, "hydrogen_bonds_accepted": 0, "angle_from_the_leaving_atom": 98}, {"atoms": "Si2–O3", "group": "OH", "length_ang": 1.632, "bond_order": 0.76, "charge": -0.91, "hydrogen_bonds_accepted": 0, "angle_from_the_leaving_atom": 99}, {"atoms": "Si2–O4", "group": "O(Si)", "length_ang": 1.644, "bond_order": 0.68, "charge": -1.01, "hydrogen_bonds_accepted": 0, "angle_from_the_leaving_atom": 100}, {"atoms": "Si2–O13", "group": "OH", "length_ang": 2.452, "bond_order": 0.19, "charge": -0.9, "hydrogen_bonds_accepted": 2, "angle_from_the_leaving_atom": 175}]}, {"point": "intermediate 1", "what": "an adduct", "molecules": "Si₅H₁₁O₈⁻ + C₄H₁₂N⁺ + 3 H₂O", "free_energy_at_25_C_kJ_per_mol": {"ωB97M-V": -17.2, "PBE0-D3(BJ)": -5.7, "r²SCAN-D4": -11.2, "LC-ωPBE-D3(BJ)": -11.1, "ωB97M-V in C-PCM": -19.7}, "energy_without_thermal_terms_by_ωB97M-V_kJ_per_mol": -111.4, "centre": "Si2", "centre's_charge": 1.84, "centre's_neighbours": [{"atoms": "Si2–O12", "group": "O(Si), which leaves", "length_ang": 1.777, "bond_order": 0.52, "charge": -1.01, "hydrogen_bonds_accepted": 1}, {"atoms": "Si2–O1", "group": "OH", "length_ang": 1.69, "bond_order": 0.67, "charge": -0.89, "hydrogen_bonds_accepted": 1, "angle_from_the_leaving_atom": 90}, {"atoms": "Si2–O3", "group": "OH", "length_ang": 1.686, "bond_order": 0.68, "charge": -0.88, "hydrogen_bonds_accepted": 0, "angle_from_the_leaving_atom": 88}, {"atoms": "Si2–O4", "group": "O(Si)", "length_ang": 1.773, "bond_order": 0.54, "charge": -1.04, "hydrogen_bonds_accepted": 0, "angle_from_the_leaving_atom": 179}, {"atoms": "Si2–O13", "group": "OH", "length_ang": 1.7, "bond_order": 0.64, "charge": -0.85, "hydrogen_bonds_accepted": 1, "angle_from_the_leaving_atom": 90}]}, {"point": "saddle 2", "what": "Between the two ends of its descents, Si2–O12 breaks.", "unstable_mode_per_cm": "178i", "that_mode_mostly_changes": ["Si2–O12"], "free_energy_at_25_C_kJ_per_mol": {"ωB97M-V": 7.3, "PBE0-D3(BJ)": 18.6, "r²SCAN-D4": 9.4, "LC-ωPBE-D3(BJ)": 15.8, "ωB97M-V in C-PCM": 4.1}, "energy_without_thermal_terms_by_ωB97M-V_kJ_per_mol": -76.3, "centre": "Si2", "centre's_charge": 1.87, "centre's_neighbours": [{"atoms": "Si2–O12", "group": "O(Si), which leaves", "length_ang": 2.343, "bond_order": 0.21, "charge": -1.02, "hydrogen_bonds_accepted": 2}, {"atoms": "Si2–O1", "group": "OH", "length_ang": 1.651, "bond_order": 0.72, "charge": -0.89, "hydrogen_bonds_accepted": 0, "angle_from_the_leaving_atom": 79}, {"atoms": "Si2–O3", "group": "OH", "length_ang": 1.644, "bond_order": 0.75, "charge": -0.9, "hydrogen_bonds_accepted": 1, "angle_from_the_leaving_atom": 85}, {"atoms": "Si2–O4", "group": "O(Si)", "length_ang": 1.684, "bond_order": 0.63, "charge": -1.03, "hydrogen_bonds_accepted": 0, "angle_from_the_leaving_atom": 175}, {"atoms": "Si2–O13", "group": "OH", "length_ang": 1.656, "bond_order": 0.71, "charge": -0.88, "hydrogen_bonds_accepted": 0, "angle_from_the_leaving_atom": 79}]}, {"point": "the products' complex", "molecules": "Si₅H₁₁O₈⁻ + C₄H₁₂N⁺ + 3 H₂O", "free_energy_at_25_C_kJ_per_mol": {"ωB97M-V": -32.6, "PBE0-D3(BJ)": -36.0, "r²SCAN-D4": -38.4, "LC-ωPBE-D3(BJ)": -30.3, "ωB97M-V in C-PCM": -39.2}, "energy_without_thermal_terms_by_ωB97M-V_kJ_per_mol": -110.0, "centre": "Si2", "centre's_charge": 1.92, "centre's_neighbours": [{"atoms": "Si2–O12", "group": "O(Si), which leaves", "length_ang": 3.731, "bond_order": 0, "charge": -1.02, "hydrogen_bonds_accepted": 3}, {"atoms": "Si2–O1", "group": "OH", "length_ang": 1.618, "bond_order": 0.78, "charge": -0.94, "hydrogen_bonds_accepted": 0}, {"atoms": "Si2–O3", "group": "OH", "length_ang": 1.634, "bond_order": 0.77, "charge": -0.95, "hydrogen_bonds_accepted": 0}, {"atoms": "Si2–O4", "group": "O(Si)", "length_ang": 1.638, "bond_order": 0.69, "charge": -1.02, "hydrogen_bonds_accepted": 0}, {"atoms": "Si2–O13", "group": "OH", "length_ang": 1.638, "bond_order": 0.76, "charge": -0.95, "hydrogen_bonds_accepted": 0}]}], "barrier": {"at_25_C_kJ_per_mol": {"ωB97M-V": 64.7, "PBE0-D3(BJ)": 70.8, "r²SCAN-D4": 63.8, "LC-ωPBE-D3(BJ)": 70.6, "ωB97M-V in C-PCM": 51.7}, "range_over_the_methods_kJ_per_mol": 19.1, "that_range_as_percent_of_ωB97M-V's_barrier": 30, "by_ωB97M-V_it_runs": "from the reactants' complex to saddle 1", "its_parts_by_ωB97M-V_kJ_per_mol": {"energy_in_a_vacuum": 54.9, "the_continuum": -0.4, "zero_point_energy": 2.0, "thermal_enthalpy": -6.4, "minus_T_times_entropy": 14.5}, "the_same_rise_by_the_structures'_B3LYP-D4_kJ_per_mol": 77.5}, "rates": [{"celsius": 25, "barrier_by_ωB97M-V_kJ_per_mol": 64.7, "log10_of_the_rate_per_second_with_1_mol_per_L_of_etchant_with_its_parts_together": {"ωB97M-V": 1.5, "PBE0-D3(BJ)": 0.4, "r²SCAN-D4": 1.6, "LC-ωPBE-D3(BJ)": 0.4, "ωB97M-V in C-PCM": 3.7}}, {"celsius": 80, "barrier_by_ωB97M-V_kJ_per_mol": 66.6, "log10_of_the_rate_per_second_with_1_mol_per_L_of_etchant_with_its_parts_together": {"ωB97M-V": 3.0, "PBE0-D3(BJ)": 2.1, "r²SCAN-D4": 3.2, "LC-ωPBE-D3(BJ)": 2.2, "ωB97M-V in C-PCM": 4.9}}], "net_reaction": {"about": "That bond's reaction with the neutral reagent, between separate molecules in the continuum with no explicit water, each at 1 mol/L but for water, which is pure. Against eight measured equilibria, ωB97M-V's net reactions are 28 kJ/mol (109%) too favourable for the four in which HF replaces a borate's OH, and 6 (47%) off on average for the rest.", "smiles": "O + O[Si]1(O)O[SiH2]O[SiH2]O[SiH2]O[SiH2]O1 >> O[SiH2]O[SiH2]O[SiH2]O[SiH2]O[Si](O)(O)O", "free_energy_at_25_C_kJ_per_mol": {"ωB97M-V": 24.7, "PBE0-D3(BJ)": 22.2, "r²SCAN-D4": 21.4, "LC-ωPBE-D3(BJ)": 25.4, "CCSD(T)": 28.8, "ωB97M-V in C-PCM": 24.4}, "energy_without_thermal_terms_by_ωB97M-V_kJ_per_mol": -6.2}, "starts_in_the_search": 9242, "series": ["Si(OH)₂ in a ring of O and SiH₂, in which what changes is the ring's size", "Si(OH)₂–O in the ring Si(OH)₂O(SiH₂O)₄ with each etchant"], "structures_ang": {"the separate cluster": ["O -0.365 1.023 1.931", "Si 0.872 1.494 0.974", "O 1.691 2.681 1.723", "O 1.939 0.295 0.734", "Si 2.271 -1.304 0.605", "O 0.891 -2.122 0.268", "Si -0.700 -2.386 0.527", "O -1.535 -1.003 0.171", "Si -2.364 -0.320 -1.086", "O -1.320 0.528 -2.017", "Si -0.085 1.610 -2.015", "O 0.297 1.988 -0.466", "H -1.011 0.399 1.554", "H 1.243 3.515 1.929", "H 3.207 -1.499 -0.515", "H 2.822 -1.783 1.888", "H -1.144 -3.466 -0.373", "H -0.935 -2.683 1.951", "H -3.366 0.586 -0.496", "H -2.961 -1.382 -1.917", "H -0.524 2.843 -2.692", "H 1.077 0.986 -2.677"], "the reactants' complex": ["O -2.303 1.033 1.228", "Si -1.585 -0.367 0.767", "O -1.511 -0.596 -0.799", "O -2.428 -1.548 1.560", "Si -2.454 -3.124 1.966", "O -1.037 -3.844 1.558", "Si -0.027 -4.522 0.468", "O 1.282 -3.567 0.260", "Si 2.552 -2.745 0.882", "O 2.069 -1.812 2.137", "Si 0.871 -0.832 2.688", "O -0.077 -0.386 1.445", "O 0.642 -1.253 -2.210", "C 0.914 2.993 0.864", "N 1.637 2.646 -0.403", "C 2.467 1.417 -0.186", "C 2.525 3.787 -0.798", "C 0.641 2.384 -1.493", "O -2.391 1.120 -2.579", "O -2.907 -2.602 -1.872", "O -2.765 2.965 -0.632", "H -2.459 1.745 0.557", "H -2.072 0.438 -1.909", "H -3.562 -3.797 1.256", "H -2.605 -3.242 3.430", "H 0.406 -5.834 0.992", "H -0.704 -4.647 -0.839", "H 3.100 -1.895 -0.192", "H 3.558 -3.696 1.398", "H 1.513 0.361 3.275", "H 0.084 -1.573 3.698", "H -0.128 -0.991 -1.631", "H 0.304 3.885 0.682", "H 1.657 3.187 1.645", "H 0.278 2.147 1.145", "H 1.795 0.594 0.073", "H 3.172 1.610 0.632", "H 3.007 1.192 -1.113", "H 3.250 3.958 0.006", "H 3.040 3.521 -1.729", "H 1.902 4.677 -0.947", "H 1.187 2.131 -2.409", "H 0.040 3.288 -1.640", "H 0.004 1.548 -1.189", "H -2.375 -1.871 -1.448", "H -3.201 0.749 -2.957", "H -2.327 -3.376 -1.846", "H 1.419 -0.878 -1.773", "H -3.692 3.245 -0.590", "H -2.706 2.375 -1.428"], "saddle 1": ["O 0.925 0.700 3.578", "Si 0.484 0.078 2.116", "O -0.041 -1.463 1.992", "O 1.286 0.685 0.816", "Si 2.268 0.233 -0.401", "O 1.862 -1.264 -0.949", "Si 0.676 -2.242 -1.509", "O -0.796 -1.588 -1.230", "Si -2.282 -1.744 -0.558", "O -2.668 -0.403 0.285", "Si -2.524 0.447 1.685", "O -0.981 0.872 1.959", "O 2.636 -1.018 2.539", "C -0.743 2.806 -1.073", "N -1.442 2.553 -2.375", "C -1.384 3.788 -3.222", "C -2.873 2.194 -2.113", "C -0.767 1.422 -3.092", "O 1.215 -3.880 2.421", "O 2.288 -2.527 4.616", "O 3.460 -2.965 1.069", "H 1.764 0.300 3.861", "H 0.527 -2.258 2.115", "H 3.680 0.177 0.020", "H 2.090 1.211 -1.492", "H 0.786 -3.543 -0.819", "H 0.846 -2.384 -2.969", "H -2.308 -2.936 0.315", "H -3.262 -1.856 -1.656", "H -3.317 1.681 1.521", "H -3.053 -0.383 2.791", "H 3.342 -0.356 2.538", "H 0.291 3.097 -1.285", "H -1.269 3.610 -0.547", "H -0.759 1.886 -0.480", "H -1.877 4.604 -2.680", "H -0.332 4.033 -3.409", "H -1.904 3.587 -4.166", "H -3.353 3.034 -1.597", "H -2.897 1.298 -1.483", "H -3.365 2.002 -3.073", "H -1.290 1.251 -4.040", "H 0.278 1.700 -3.274", "H -0.818 0.530 -2.459", "H 1.999 -3.753 1.838", "H 1.552 -3.603 3.303", "H 2.506 -1.887 3.852", "H 3.143 -2.859 4.927", "H 3.232 -2.714 0.161", "H 3.168 -2.156 1.630"], "intermediate 1": ["O -2.923 1.194 -2.184", "Si -1.635 1.558 -1.152", "O -0.619 2.851 -1.524", "O -2.678 2.595 -0.163", "Si -2.613 2.970 1.408", "O -1.058 3.236 1.910", "Si 0.343 2.489 2.299", "O 1.276 2.205 0.995", "Si 2.239 2.423 -0.302", "O 1.955 1.283 -1.437", "Si 0.938 0.806 -2.647", "O -0.566 0.511 -2.113", "O -1.388 0.571 0.210", "C 1.604 -1.213 1.723", "N 2.136 -2.232 0.762", "C 3.300 -1.651 0.015", "C 1.058 -2.608 -0.208", "C 2.580 -3.450 1.513", "O -3.455 -0.987 1.091", "O -4.067 -1.325 -1.623", "O -1.482 -2.100 -2.495", "H -3.709 1.707 -1.946", "H -0.871 3.683 -1.102", "H -3.339 4.241 1.628", "H -3.194 1.910 2.267", "H 0.062 1.196 2.955", "H 1.075 3.399 3.207", "H 2.060 3.781 -0.854", "H 3.636 2.224 0.141", "H 1.488 -0.474 -3.150", "H 0.979 1.819 -3.726", "H -0.715 -0.108 0.064", "H 1.303 -0.327 1.156", "H 2.397 -0.955 2.434", "H 0.743 -1.643 2.247", "H 3.680 -2.409 -0.680", "H 2.953 -0.768 -0.533", "H 4.074 -1.373 0.740", "H 0.741 -1.708 -0.742", "H 0.216 -3.031 0.352", "H 1.460 -3.345 -0.913", "H 2.960 -4.184 0.793", "H 1.718 -3.858 2.055", "H 3.370 -3.158 2.215", "H -2.724 -0.368 0.844", "H -4.080 -0.444 1.594", "H -3.966 -1.291 -0.645", "H -3.731 -0.446 -1.907", "H -2.412 -2.003 -2.201", "H -1.119 -1.194 -2.371"], "saddle 2": ["O -1.314 0.359 -0.228", "Si -1.766 1.112 -1.626", "O -2.580 0.220 -2.741", "O -3.066 1.963 -0.977", "Si -3.411 2.505 0.519", "O -2.072 3.135 1.240", "Si -0.633 2.777 1.937", "O 0.564 2.719 0.842", "Si 1.695 2.964 -0.306", "O 1.957 1.603 -1.160", "Si 1.553 0.695 -2.487", "O 0.132 -0.050 -2.361", "O -0.852 2.362 -2.212", "C 1.870 -0.687 1.191", "N 1.416 -1.567 2.316", "C 1.689 -0.885 3.622", "C 2.156 -2.869 2.263", "C -0.056 -1.823 2.185", "O -2.843 -2.495 -1.691", "O -0.925 -0.940 -4.615", "O -0.045 -2.602 -1.602", "H -0.506 -0.162 -0.331", "H -2.073 -0.195 -3.477", "H -4.398 3.596 0.401", "H -3.932 1.410 1.369", "H -0.719 1.473 2.624", "H -0.340 3.865 2.894", "H 1.280 4.077 -1.186", "H 2.962 3.293 0.384", "H 2.649 -0.309 -2.589", "H 1.633 1.589 -3.674", "H -1.233 3.236 -2.039", "H 1.317 0.255 1.242", "H 1.661 -1.198 0.245", "H 2.946 -0.505 1.299", "H 1.346 -1.537 4.434", "H 2.768 -0.706 3.703", "H 1.142 0.065 3.638", "H 3.229 -2.663 2.357", "H 1.941 -3.351 1.303", "H 1.813 -3.498 3.093", "H -0.581 -0.863 2.237", "H -0.369 -2.477 3.007", "H -0.241 -2.304 1.218", "H -1.867 -2.618 -1.644", "H -2.933 -1.578 -2.015", "H -0.368 -0.690 -3.824", "H -1.014 -1.904 -4.567", "H 0.083 -1.654 -1.897", "H 0.335 -3.140 -2.311"], "the products' complex": ["O -0.276 0.852 -0.743", "Si -1.689 1.502 -1.187", "O -1.610 2.285 -2.619", "O -2.127 2.624 -0.077", "Si -1.974 3.073 1.485", "O -0.556 2.537 2.108", "Si 1.073 2.474 1.945", "O 1.551 3.327 0.637", "Si 2.148 3.366 -0.890", "O 3.008 2.022 -1.221", "Si 2.992 0.475 -1.830", "O 1.543 0.073 -2.384", "O -2.885 0.382 -1.188", "C 0.641 -1.992 0.916", "N -0.313 -2.099 2.069", "C -1.394 -1.069 1.934", "C 0.430 -1.874 3.351", "C -0.927 -3.466 2.079", "O 0.293 1.391 -4.287", "O -2.159 -2.155 -1.739", "O 0.324 -2.212 -2.837", "H 0.416 0.531 -1.412", "H -0.944 1.963 -3.288", "H -2.017 4.549 1.537", "H -3.054 2.469 2.291", "H 1.497 1.068 1.829", "H 1.661 3.111 3.143", "H 1.028 3.523 -1.837", "H 3.068 4.521 -0.959", "H 3.434 -0.400 -0.709", "H 4.036 0.451 -2.892", "H -2.623 -0.555 -1.397", "H 1.417 -2.756 1.039", "H 1.084 -0.991 0.921", "H 0.086 -2.155 -0.014", "H -2.088 -1.185 2.774", "H -0.935 -0.076 1.953", "H -1.913 -1.229 0.983", "H 0.874 -0.872 3.323", "H 1.213 -2.637 3.438", "H -0.279 -1.956 4.183", "H -1.615 -3.533 2.930", "H -0.125 -4.208 2.176", "H -1.470 -3.611 1.138", "H 0.828 0.865 -3.616", "H -0.028 0.739 -4.927", "H -2.107 -2.645 -0.905", "H -1.237 -2.183 -2.110", "H 0.844 -1.375 -2.644", "H 0.856 -2.934 -2.471"]}, "run_times": ["search by a learned potential (OrbMol-v2) plus a model of solvation (50 atoms): 1,347 s on 32 vCPUs (Intel Xeon).", "convergence of saddles, with the descents to their ends, by B3LYP-D4 in C-PCM water, in PySCF, 2 runs (50 atoms): 2,925 to 3,115 s each on 32 vCPUs (AMD EPYC, Intel Xeon).", "relaxation of the lowest candidates by B3LYP-D4 in C-PCM water, in PySCF, 3 runs (50 atoms): 2,319 to 3,244 s each on 32 vCPUs (AMD EPYC, Intel Xeon).", "vibrations by B3LYP-D4 in C-PCM water, in PySCF, 16 runs (25 to 50 atoms): 623 to 4,316 s each on 32 vCPUs (AMD EPYC, Intel Xeon).", "search by a learned potential (OrbMol-v2) plus a model of solvation, 3 runs (22 to 28 atoms): 424 to 2,044 s each on 16 vCPUs (AMD EPYC, Intel Xeon).", "relaxation of the lowest candidates by B3LYP-D4 in C-PCM water, in PySCF, 2 runs (22 to 28 atoms): 419 to 421 s each on 8 vCPUs (AMD EPYC).", "vibrations by B3LYP-D4 in C-PCM water, in PySCF, 2 runs (22 to 28 atoms): 659 to 723 s each on 16 vCPUs (AMD EPYC).", "search by a learned potential (OrbMol-v2) plus a model of solvation (3 atoms): 10 s on 4 vCPUs (AMD EPYC).", "relaxation of the lowest candidates by B3LYP-D4 in C-PCM water, in PySCF (3 atoms): 17 s on 4 vCPUs (AMD EPYC).", "vibrations by B3LYP-D4 in C-PCM water, in PySCF (3 atoms): 7 s on 4 vCPUs (AMD EPYC).", "relaxation of the lowest candidates by B3LYP-D4 in C-PCM water, in PySCF (25 atoms): 478 s on 16 vCPUs (Intel Xeon).", "def2-TZVPD single points in PySCF, in four functionals in SMD water, and in ωB97M-V also in C-PCM and a vacuum, 5 runs (50 atoms): 1,574 to 1,967 s each on 16 vCPUs (AMD EPYC, Intel Xeon).", "def2-TZVPD single points in PySCF, in four functionals in SMD water, and in ωB97M-V also in C-PCM and a vacuum, 3 runs (3 to 28 atoms): 18 to 1,274 s each on 4 vCPUs (AMD EPYC).", "def2-TZVPD single points in PySCF, in four functionals in SMD water, and in ωB97M-V also in C-PCM and a vacuum (25 atoms): 679 s on 8 vCPUs (AMD EPYC)."]}